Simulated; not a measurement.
{"formula": "LiCdP", "space_group": "F-43m", "property": "relaxed structure and ground state", "method": {"name": "r²SCAN+D4", "program": "dft", "in_general": "The crystal is relaxed with density functional theory in a plane-wave PAW code, using r²SCAN+D4, with spin. That is r²SCAN, a meta-GGA functional, with the D4 correction for dispersion forces. DFT starts from a learned potential's guess (PET-MAD or PET-OMat) where that lies near the starting structure, and from the starting structure too where the guess goes far. A few collinear magnetic orders are tried wherever a moment survives, and the relaxation keeps the starting symmetry unless such an order lowers it. All this is at 0 K, for perfectly ordered crystals, without zero-point energy, spin–orbit coupling or a Hubbard U. D4 adds an attraction between pairs of atoms, whose strength goes by their elements, their numbers of neighbours and their estimated charges, and a term for triples. For many elements the pairs' strength can change abruptly with the number of neighbours, which put steps of up to 40 meV per atom in the energies of their measured crystals as we scaled the cells. Such steps turned up with Be, Na, Mg, K, Ca, Cr, Mn, Fe, Co, Ni, Rb, Sr, Tc, Ru, Pd, In, Sn, Cs, Ba, Eu, Re, Os, Tl and Pb, though seldom with some of them. Smaller ones, of up to about 7 meV per atom, also turned up with some of the other elements, most often Mo and W."}, "structure": {"cell": {"a": 6.068}, "sites": [["Li", "4a", 0, 0, 0], ["Cd", "4b", 0.5, 0.5, 0.5], ["P", "4c", 0.25, 0.25, 0.25]], "relaxed_in": "r²SCAN+D4", "starting_structure": "a calculated one from the Open Quantum Materials Database", "before_relaxation": {"space_group": "F-43m", "cell": {"a": 6.094}, "sites": [["Li", "4a", 0, 0, 0], ["Cd", "4b", 0.5, 0.5, 0.5], ["P", "4c", 0.25, 0.25, 0.25]]}}, "values": {"volume_Å3_per_atom": 18.62, "density_g_per_cm3": 4.47, "formation_energy_eV_per_atom": -0.565, "band_gap_eV": 1.15, "least_direct_gap_eV": 1.15, "magnetic_order": "none"}, "notes_on_the_results": {"notes": ["Relaxed LiCdP: space group F-43m, 3 atoms in the primitive cell, 18.62 Å³ per atom, 4.47 g/cm³", "Neighbours: Li has 4 P at 2.63 Å and 6 Cd at 3.03 Å [LiP₄ tetrahedron]. Cd has 4 P at 2.63 Å and 6 Li at 3.03 Å [CdP₄ tetrahedron]. P has 4 Li at 2.63 Å and 4 Cd at 2.63 Å [PLi₄Cd₄ cube].", "Formation energy: −0.565 eV per atom, from bcc Li (space group Im-3m), hcp Cd (space group P6_3/mmc) and black P (space group Cmce; measured enthalpies usually start from red P or else from white P, which lies higher).", "Magnetism: no moments survive from a start with parallel spins.", "Band gap (r²SCAN+D4): 1.15 eV, direct, at Γ."]}, "run_times": {"this_calculation": ["The learned potential PET-MAD, first guess at the structure, which DFT may not use (3 atoms): 7 s on 4 vCPUs (AMD EPYC).", "r²SCAN+D4 single point, 2 runs (3 atoms): 3 s (9×9×9 k-mesh) and 4 s (6×6×6 k-mesh, spin-polarised) on 4 vCPUs (AMD EPYC).", "r²SCAN+D4 relaxation (3 atoms, 6×6×6 k-mesh, 5 steps): 4 s on 4 vCPUs (AMD EPYC).", "r²SCAN+D4 single point with band energies, 2 runs (3 atoms, 6×6×6 k-mesh): 4 s (bands at 8 k-points) and 5 s (bands at 45 k-points) on 4 vCPUs (AMD EPYC).", "Together these used 1.8 vCPU-minutes."]}}